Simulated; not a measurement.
{"formula": "MnIn3Cl5", "space_group": "I4/mcm", "property": "band gap", "method": {"name": "HSE06, without phonons or spin–orbit coupling", "program": "dft", "known_error": "We have no test on such magnets, and in our tests on 44 magnetic insulators of 3d metals HSE06 missed the measured gap by 0.7 eV on average."}, "notes": ["Excitations within a partly filled d shell can absorb light far below this gap.", "HSE06 with spin–orbit coupling isn't set up here for magnets.", "Spin–orbit coupling, which is left out, may change this gap.", "Coordinates of k are in the reciprocal axes of the conventional cell.", "The remaining notes are on the crystal's structure and ground state.", "r²SCAN+U+rVV10 can choose the wrong magnetic order, or give one to a crystal that really has none."], "structure": {"cell": {"a": 7.976, "c": 15.318}, "sites": [["Mn", "4b", 0, 0.5, 0.25], ["In", "4a", 0, 0, 0.25], ["In", "8h", 0.1524, 0.6524, 0], ["Cl", "4c", 0, 0, 0], ["Cl", "16l", 0.1646, 0.6646, 0.3462]], "relaxed_in": "r²SCAN+U+rVV10 (U = 1.7 eV on Mn)", "starting_structure": "a calculated one from the Alexandria database"}, "values": {"band_gap_eV": 2.51, "gap_type": "direct", "valence_top_at": "zone-boundary point k = (0, 0, 1)", "conduction_bottom_at": "zone-boundary point k = (0, 0, 1)", "least_direct_gap_eV": 2.51, "band_gap_with_spin_orbit_eV": null, "sizes_of_the_largest_moments_within_atomic_spheres_μB": {"Mn": 4.33}}, "ground_state": {"method": "r²SCAN+U+rVV10", "program": "dft", "energy_above_hull_meV_per_atom": 48, "band_gap_eV": 2.09, "magnetic_order": "antiferromagnetic"}, "run_times": {"this_property": ["HSE06 single point, 2 runs (18 atoms, 16 k-points, spin-polarised): 25 to 34 s each on 16 vCPUs (Intel Xeon).", "PBEsol+U single point (18 atoms, 9 k-points, spin-polarised): 13 s on 4 vCPUs (Intel Xeon).", "Together these used 17 vCPU-minutes."]}}